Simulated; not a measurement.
{"title": "HBr turning OH into H₂O, on amorphous Al₂O₃ with 7.2 OH per nm²", "sort": "an anion's removal by an acid", "process": "chemical etching, by neutral molecules or atoms in a vacuum, with no ions, light or solvent", "equation": "*Al + *OH + HBr(g) → *Al–Br + H₂O(g)", "notation": "A star marks an atom that is bound to the rest of the solid, a dot a dangling bond, and (g) one molecule or atom in the gas.", "surface": "amorphous Al₂O₃ with 7.2 OH per nm².", "molecules": ["HBr, hydrogen bromide"], "series": [{"series": "A molecule parts over two of the surface's atoms (the proton's relay: none; the surface: amorphous Al₂O₃ with 7.2 OH per nm²; the atoms to which its halves are drawn: Al and OH)", "what_changes": "the etchant", "here": "HBr"}, {"series": "A molecule parts over two of the surface's atoms (the etchant: HBr; the proton's relay: none; the atoms to which its halves are drawn: a cation and OH)", "what_changes": "the surface and its site", "here": "amorphous Al₂O₃ with 7.2 OH per nm²; Al and OH"}], "method": {"slab": "The slab was cut from a glass that the learned potential PET-MAD-S 1.6 quenched from the melt, and that r²SCAN+rVV10 relaxed to zero stress. Its lower part is held, and carries three split water molecules. That potential placed the water, and annealed the slab, and r²SCAN+rVV10 then chose among several forms. For this record DFT relaxed all but the 52 held atoms of the slab's 111 (Al₃₆H₁₄O₆₁), in a periodic cell of 10.36 by 10.70 Å at 90° (1.11 nm²) that is 27.5 Å high.", "dft": "Plane-wave PAW DFT, with a cutoff of 540 eV (around which the plane waves fade out), the Γ point alone, Gaussian smearing of 0.01 eV and a dipole correction. Each gas is one molecule in a box, at the same cutoff. Structures were converged on r²SCAN+rVV10's own forces, to 0.03 eV/Å unless a doubt says otherwise, by our optimiser, in which a learned potential only chooses the next point. Each energy is then a single point with a search for lower electronic states, magnetic ones included. The values in HSE06-D3(BJ), rev-vdW-DF2, RPBE and ωB97M-V are such single points on r²SCAN+rVV10's structures, and not those methods' own minima or saddles. RPBE has no dispersion term, so can put a state that dispersion binds, as it does a large adsorbed molecule, far too high.", "search": "Paths were searched with the potential PET-MAD (PET-MAD-S 1.6, learned from r²SCAN without spin), with D3(BJ) added. From 16 choices of reacting atoms it relaxed 179 poses with the bonds half made, tried to climb from 31 of them to saddles, and drove the bonds from 16 other starts, and found 21 paths, repeats included. The choices were of these sorts: over two bonded atoms; over two atoms that aren't bonded. 7 of the lowest paths were then tried in DFT. The record gives one that runs downhill from the gas if there is one, and otherwise the lowest, preferring those without side reactions. Each saddle has a negative curvature in DFT, and was followed down on both sides. A lower path, or another reaction altogether, may exist. Any barrier between the gas and the path's start wasn't searched for in DFT. Beside those counts, a second search from 40 new starts, with another learned potential, offered DFT two further paths. The path that is given came from it. The lowest product was also sought by a second search, from new starts.", "zero_point_terms": "They are harmonic, from the vibrations of 12 atoms at and around the reacting bonds, with all the others held.", "warnings": "The optimiser's points go through the program's interface for dynamics, which can warn of a trajectory's energy whenever the search jumps to an unrelated structure. A real change of electronic state at a given structure shows against its single point, and is then listed as a doubt."}, "known_errors": ["This sort of step hasn't been checked against measurements. Where 17 saddles from the same search were set against experiments, mostly for small molecules on silicon and metals, r²SCAN+rVV10's energy from the gas was off by 0.38 eV on average (70% of their mean size), and too low in 16.", "In a random 44 steps with a whole barrier, a harder search from another seed moved that by a mean 0.04 eV (3%), and lowered no highest saddle by over 0.05 eV, but in two it found only a barrier 0.3 or 0.5 eV (5 or 48%) higher. Of eight with a partial or stray path, it lowered one by 1.05 eV (75% of those barriers' mean). Of 11 with no barrier, it gave a saddle in one. ", "Energies are electronic ones, extrapolated to no smearing, with no zero-point, thermal or entropy terms and no spin–orbit coupling. They hold for this slab and coverage, and the slab's size wasn't varied for this case."], "doubts": ["This is one patch of 1.1 nm² of one glass, whose sites differ from each other and from other patches'.", "Some of these results are doubtful; see the notes after them."], "reacting_bonds": {"mechanism_searched": "The molecule's Br goes to Al. Its H goes to OH, which leaves as H₂O.", "site_and_mechanism": "over two bonded atoms", "bonds_to_form": ["Al84–Br112", "O103–H113"], "bonds_to_break": ["Br112–H113"], "bonds_free_to_break_or_stay": ["O103–Al84"]}, "outcome": "One saddle was found on the path. The step's largest rise is from the path's end to the products apart.", "values": [{"quantity": "barrier, for a later part of the step", "definition": "The energy of the saddle less that of the path's start. Each method takes its own largest such value, among the sound states that it calculated, so in rev-vdW-DF2 and RPBE it's from the adsorbed complex to the saddle.", "eV": {"r²SCAN+rVV10": 0.02, "HSE06-D3(BJ)": 0.01, "rev-vdW-DF2": 0.04, "RPBE": 0.14, "ωB97M-V": 0.02}, "agreement": "The slab's 4 methods with dispersion span 0.03 eV.", "zero_point_term_to_add_eV": {"r²SCAN+rVV10": 0.0}}, {"quantity": "saddle's energy from the gas, for a later part of the step", "definition": "The energy of the saddle less that of the reactants apart. It's negative where the saddle lies below the gas's level.", "eV": {"r²SCAN+rVV10": -0.65, "HSE06-D3(BJ)": -0.71, "rev-vdW-DF2": -0.43, "RPBE": 0.12, "ωB97M-V": -0.61}, "agreement": "The slab's 4 methods with dispersion agree on the sign, and span 0.28 eV, or 43% of r²SCAN+rVV10's value. RPBE, without dispersion, has the opposite sign to r²SCAN+rVV10.", "zero_point_term_to_add_eV": {"r²SCAN+rVV10": 0.2}}, {"quantity": "reverse barrier, for a part of the step", "definition": "The energy of the saddle less that of the path's end.", "eV": {"r²SCAN+rVV10": 0.13, "HSE06-D3(BJ)": 0.14, "rev-vdW-DF2": 0.19, "RPBE": 0.25, "ωB97M-V": 0.12}, "agreement": "The slab's 4 methods with dispersion span 0.07 eV, or 54% of r²SCAN+rVV10's value.", "zero_point_term_to_add_eV": {"r²SCAN+rVV10": 0.0}}, {"quantity": "largest rise", "definition": "Each method's own largest rise from one state to a later one, between the reactants and the products, among the states that it calculated. In r²SCAN+rVV10 it's from the path's end to the products apart. In r²SCAN+rVV10 its surface after the step lies 0.25 eV above the lowest product found, so a better way to the gas may need up to that much less.", "eV": {"r²SCAN+rVV10": 0.55, "HSE06-D3(BJ)": 0.45, "rev-vdW-DF2": 0.47, "RPBE": 0.19, "ωB97M-V": 0.48}, "agreement": "The slab's 4 methods with dispersion span 0.10 eV, or 18% of r²SCAN+rVV10's value.", "zero_point_term_to_add_eV": {"r²SCAN+rVV10": -0.12}}, {"quantity": "adsorption energy", "definition": "The energy of the adsorbed complex less that of the reactants apart. It's negative where the gas binds, before it reacts. Only places near the reacting sites were searched.", "eV": {"r²SCAN+rVV10": -0.52, "HSE06-D3(BJ)": -0.54, "rev-vdW-DF2": -0.47, "RPBE": -0.03, "ωB97M-V": -0.44}, "agreement": "The slab's 4 methods with dispersion agree on the sign, and span 0.10 eV, or 19% of r²SCAN+rVV10's value.", "zero_point_term_to_add_eV": {"r²SCAN+rVV10": 0.05}}, {"quantity": "reaction energy", "definition": "The energy of the products apart less that of the reactants apart. It's negative where the step releases energy. The surface after was relaxed from this path's end, and may not be in its lowest form.", "eV": {"r²SCAN+rVV10": -0.24, "HSE06-D3(BJ)": -0.41, "rev-vdW-DF2": -0.14, "RPBE": -0.12, "ωB97M-V": -0.25}, "agreement": "The slab's 4 methods with dispersion agree on the sign, and span 0.27 eV, or 112% of r²SCAN+rVV10's value. RPBE, without dispersion, has the same sign as r²SCAN+rVV10.", "zero_point_term_to_add_eV": {"r²SCAN+rVV10": 0.08}}, {"quantity": "reaction energy to the lowest product found", "definition": "The same equation's energy, to the lowest product of a separate search over sites and conformers, which a learned potential proposed and DFT relaxed. No path to that product was calculated. This case's series take this value. Its route or site: over two bonded atoms. In it Al73 is bonded to O76, O57, O82, O85 and Br112; Br112 is bonded to Al73.", "eV": {"r²SCAN+rVV10": -0.48, "HSE06-D3(BJ)": -0.64, "rev-vdW-DF2": -0.46, "RPBE": -0.5, "ωB97M-V": -0.5}, "agreement": "The slab's 4 methods with dispersion agree on the sign, and span 0.18 eV, or 38% of r²SCAN+rVV10's value. RPBE, without dispersion, has the same sign as r²SCAN+rVV10."}, {"quantity": "reaction energy before anything leaves", "definition": "The energy of the path's end less that of the reactants apart.", "eV": {"r²SCAN+rVV10": -0.78, "HSE06-D3(BJ)": -0.85, "rev-vdW-DF2": -0.62, "RPBE": -0.13, "ωB97M-V": -0.73}, "agreement": "The slab's 4 methods with dispersion agree on the sign, and span 0.23 eV, or 29% of r²SCAN+rVV10's value. RPBE, without dispersion, has the same sign as r²SCAN+rVV10.", "zero_point_term_to_add_eV": {"r²SCAN+rVV10": 0.2}}, {"quantity": "desorption energy of what leaves", "definition": "The energy of the products apart less that of the path's end. It includes the surface's relaxation afterwards, and no barrier to it was searched for. In r²SCAN+rVV10 its surface after the step lies 0.25 eV above the lowest product found, so a better way to the gas may need up to that much less.", "eV": {"r²SCAN+rVV10": 0.55, "HSE06-D3(BJ)": 0.45, "rev-vdW-DF2": 0.47, "RPBE": 0.01, "ωB97M-V": 0.48}, "agreement": "The slab's 4 methods with dispersion agree on the sign, and span 0.10 eV, or 18% of r²SCAN+rVV10's value.", "zero_point_term_to_add_eV": {"r²SCAN+rVV10": -0.12}}], "notes": ["No rate is given, since the barrier or the vibrations that were calculated don't support one."], "states": {"about": "All of these are r²SCAN+rVV10's, unless a key names another method. An atom's number is its place in the cell, and a bonded neighbour is any atom within about 1.3 times the sum of the covalent radii, which at a saddle can be a mere contact. Energies count from the surface before the step, with any arriving gas far away. An imaginary wavenumber is from DFT's curvature along a direction that the optimiser's model gave, so its size is a lower limit. Stiff vibrations are the harmonic ones above 1300 cm⁻¹, of the atoms around the reacting bonds alone. A slab's gap and edges are those of the whole thin slab at its k-points, surface states and underside included, so they aren't the material's own. Where a molecule has no bound empty level, its LUMO is a state of its box. The dipole is the whole cell's, and is positive where its positive end is on top.", "in_order": [{"state": "the surface before the step", "is": "a minimum", "lengths_Å": {"O103–Al84": 1.74}, "stiff_vibrations_per_cm": [1419, 2187, 3879, 3898], "bonded_neighbours_Å": {"Al84": "O103 1.74, O77 1.76, O87 1.79, O100 1.83", "O103": "H104 0.96, Al84 1.74"}, "bader_charges_e": {"Al84": 2.58, "O103": -1.43}, "gap_eV": {"r²SCAN+rVV10": 4.59, "HSE06-D3(BJ)": 5.68}, "band_edges_from_the_vacuum_eV": {"r²SCAN+rVV10": {"highest_filled": -6.72, "lowest_empty": -2.14}, "HSE06-D3(BJ)": {"highest_filled": -7.6, "lowest_empty": -1.92}}, "dipole_e_Å": -0.24}, {"state": "the arriving gas", "is": "a molecule of HBr", "lengths_Å": {"Br112–H113": 1.42}, "stiff_vibrations_per_cm": [2637], "bonded_neighbours_Å": {"Br112": "H113 1.42", "H113": "Br112 1.42"}, "bader_charges_e": {"Br112": -0.13, "H113": 0.13}, "homo_lumo_gap_eV": {"r²SCAN+rVV10": 6.8, "HSE06-D3(BJ)": 7.31}}, {"state": "the adsorbed complex", "is": "a minimum off the path, the lowest that was found with the gas whole, which may lie at another site", "energy_eV": -0.52, "lengths_Å": {"Br112–H113": 1.48, "H113–O71": 1.7, "H113–Al88": 2.81}, "stiff_vibrations_per_cm": [1427, 1990, 2120, 3873, 3892], "bonded_neighbours_Å": {"O71": "H102 0.99, Al89 1.89, Al88 1.91", "Al88": "O61 1.79, O82 1.85, O71 1.91, O50 1.93, O56 1.97, O70 1.99", "Br112": "H113 1.48", "H113": "Br112 1.48"}, "bader_charges_e": {"O71": -1.48, "Al88": 2.6, "Br112": -0.33, "H113": 0.29, "sum over the atoms from the gas": -0.04}, "gap_eV": {"r²SCAN+rVV10": 4.43, "HSE06-D3(BJ)": 5.54}, "dipole_e_Å": -0.48}, {"state": "the path's start", "is": "a minimum", "energy_eV": -0.67, "lengths_Å": {"Al84–Br112": 3.43, "O103–H113": 1.01, "Br112–H113": 2.15, "O103–Al84": 1.85}, "stiff_vibrations_per_cm": [1354, 1613, 2733, 2914, 2984, 3611], "bonded_neighbours_Å": {"Al84": "O77 1.71, O87 1.76, O100 1.80, O103 1.85", "O103": "H104 1.01, H113 1.01, Al84 1.85", "Br112": "none", "H113": "O103 1.01"}, "bader_charges_e": {"Al84": 2.58, "O103": -1.37, "Br112": -0.75, "H113": 0.61, "sum over the atoms from the gas": -0.14}, "gap_eV": {"r²SCAN+rVV10": 3.9, "HSE06-D3(BJ)": 4.63}, "dipole_e_Å": -0.6, "other_bonds_since_the_reactants": "O69–H108 formed, and O74–Al83 and O79–H108 parted"}, {"state": "the saddle", "is": "a saddle", "energy_eV": -0.65, "lengths_Å": {"Al84–Br112": 3.05, "O103–H113": 0.99, "Br112–H113": 2.27, "O103–Al84": 1.86}, "angles_deg": {"H113–Br112–Al84": 49, "O103–Al84–Br112": 72, "Br112–H113–O103": 135, "Al84–O103–H113": 104}, "imaginary_wavenumber_per_cm": 31, "stiff_vibrations_per_cm": [1339, 1623, 2666, 2817, 3287, 3739], "bonded_neighbours_Å": {"Al84": "O77 1.75, O87 1.76, O100 1.79, O103 1.86", "O103": "H113 0.99, H104 1.03, Al84 1.86", "Br112": "none", "H113": "O103 0.99"}, "bader_charges_e": {"Al84": 2.58, "O103": -1.37, "Br112": -0.78, "H113": 0.62}, "gap_eV": {"r²SCAN+rVV10": 3.86, "HSE06-D3(BJ)": 4.6}, "dipole_e_Å": -0.56, "other_bonds_since_the_reactants": "O69–H108 formed, and O79–H108 parted"}, {"state": "the path's end", "is": "a minimum", "energy_eV": -0.78, "lengths_Å": {"Al84–Br112": 2.53, "O103–H113": 0.97, "Br112–H113": 2.45, "O103–Al84": 1.96}, "stiff_vibrations_per_cm": [1385, 1645, 2542, 2692, 3697, 3877], "bonded_neighbours_Å": {"Al84": "O77 1.80, O100 1.83, O87 1.83, O103 1.96, Br112 2.53", "O103": "H113 0.97, H104 1.02, Al84 1.96", "Br112": "Al84 2.53", "H113": "O103 0.97"}, "bader_charges_e": {"Al84": 2.57, "O103": -1.33, "Br112": -0.8, "H113": 0.61}, "gap_eV": {"r²SCAN+rVV10": 4.31, "HSE06-D3(BJ)": 5.12}, "dipole_e_Å": -0.35, "other_bonds_since_the_reactants": "O69–H108 formed, and O79–H108 parted"}, {"state": "the surface after the step", "is": "a minimum", "lengths_Å": {"Al84–Br112": 2.31}, "stiff_vibrations_per_cm": [1388, 2594, 3879], "bonded_neighbours_Å": {"Al84": "O77 1.74, O87 1.79, O100 1.80, Br112 2.31", "Br112": "Al84 2.31"}, "bader_charges_e": {"Al84": 2.54, "Br112": -0.79}, "gap_eV": {"r²SCAN+rVV10": 4.27, "HSE06-D3(BJ)": 5.38}, "band_edges_from_the_vacuum_eV": {"r²SCAN+rVV10": {"highest_filled": -6.85, "lowest_empty": -2.58}, "HSE06-D3(BJ)": {"highest_filled": -7.75, "lowest_empty": -2.36}}, "dipole_e_Å": -0.52, "other_bonds_since_the_reactants": "O69–H108 formed, and O79–H108 parted"}, {"state": "the leaving gas", "is": "a molecule of H₂O", "lengths_Å": {"O103–H113": 0.96}, "stiff_vibrations_per_cm": [1643, 3811, 3913], "bonded_neighbours_Å": {"O103": "H113 0.96, H104 0.96", "H113": "O103 0.96"}, "bader_charges_e": {"O103": -1.13, "H113": 0.57}, "homo_lumo_gap_eV": {"r²SCAN+rVV10": 7.22, "HSE06-D3(BJ)": 7.97}}]}, "structures": {"about": "Positions in Å of the reacting groups and the atoms that hold them, with the vacuum along +z. The minima and saddles are r²SCAN+rVV10's. The slab is periodic in its plane, so two bonded atoms may be printed a cell apart.", "the path's start": "O77 9.26 11.52 14.82; Al84 7.79 10.85 15.39; O87 6.47 9.90 14.72; O100 7.23 12.52 15.75; O103 8.25 10.29 17.09; H104 8.84 11.04 17.41; Br112 5.29 10.84 17.75; H113 7.38 10.34 17.61", "the saddle": "O77 9.19 11.54 14.84; Al84 7.78 10.87 15.63; O87 6.58 9.94 14.74; O100 7.28 12.56 15.94; O103 8.63 10.32 17.18; H104 9.20 11.15 17.40; Br112 5.64 10.54 17.78; H113 7.89 10.27 17.85", "the path's end": "O77 9.16 11.56 14.80; Al84 8.02 10.64 15.84; O87 6.68 10.02 14.76; O100 7.51 12.32 16.36; O103 9.59 10.37 16.99; H104 9.98 11.30 17.16; Br112 7.03 9.14 17.62; H113 9.32 9.99 17.84"}, "notes_on_the_results": {"doubts": ["At the path's start Br112–H113 parted already. No saddle was located for that, and one may lie higher.", "By the path's start, O69–H108 formed, and O79–H108 parted too. The equation doesn't show that, and the energies include it.", "DFT also followed a path whose top lies 0.19 eV lower. It was passed over for a side reaction or for its product, so there may be an easier way."]}, "run_times": ["search for the step's paths with the learned potential PET-MAD and D3(BJ) (113 atoms): 5,481 s on 16 vCPUs (AMD EPYC).", "starts for a second search with the learned potential PET-MAD and D3(BJ) (113 atoms): 496 s on 8 vCPUs (AMD EPYC).", "searches for saddles and their ends with a learned potential, and not DFT (113 atoms): 132 s on one shared H100.", "single points on a second search's paths with the learned potential PET-MAD and D3(BJ) (113 atoms): 390 s on 4 vCPUs (AMD EPYC).", "r²SCAN+rVV10 relaxation, with the learned potential PET-MAD choosing the steps, 10 runs (110 to 113 atoms): 27 to 125 s each on 16 vCPUs (AMD EPYC, Intel Xeon).", "r²SCAN+rVV10 single point, with a search for lower electronic states, 13 runs (110 to 113 atoms): 31 to 112 s each on 16 vCPUs (AMD EPYC, Intel Xeon, Intel Xeon 6975P-C).", "r²SCAN+rVV10 relaxation of a molecule in the DFT code, with the learned potential PET-MAD choosing the steps, 2 runs (2 to 3 atoms): 13 to 20 s each on 8 vCPUs (AMD EPYC).", "r²SCAN+rVV10 single point of a molecule in the DFT code, with a search for lower electronic states, 2 runs (2 to 3 atoms): 16 to 17 s each on 8 vCPUs (AMD EPYC).", "r²SCAN+rVV10 search for saddles and their ends in the DFT code, with the learned potential PET-MAD choosing the steps, 3 runs (113 atoms): 484 to 1,591 s each on 16 vCPUs (AMD EPYC, Intel Xeon).", "search for the lowest product with the learned potential PET-MAD and D3(BJ) (113 atoms): 359 s on 16 vCPUs (AMD EPYC).", "first guesses at the step's saddles with the learned potential PET-MAD and D3(BJ) (113 atoms): 352 s on 16 vCPUs (Intel Xeon).", "relaxations with a learned potential, and not DFT (110 atoms): 29 s on one shared H100.", "checks of the proposed structures with the learned potential PET-MAD and D3(BJ) (113 atoms): 72 s on 8 vCPUs (Intel Xeon).", "relaxations with the learned potential PET-MAD and D3(BJ) (110 atoms): 212 s on 8 vCPUs (AMD EPYC).", "rev-vdW-DF2 single point, with a search for lower electronic states, 3 runs (110 to 113 atoms): 27 to 49 s each on 16 vCPUs (AMD EPYC).", "RPBE single point, with a search for lower electronic states, 3 runs (110 to 113 atoms): 17 to 28 s each on 16 vCPUs (AMD EPYC).", "HSE06-D3(BJ) single point, with a search for lower electronic states, 2 runs (110 to 113 atoms): 17 to 29 s each on one H200.", "ωB97M-V single point, with a search for lower electronic states, 3 runs (110 to 113 atoms): 18 to 22 s each on one H200.", "rev-vdW-DF2 single point of a molecule in the DFT code, with a search for lower electronic states, 2 runs (2 to 3 atoms): 11 to 15 s each on 8 vCPUs (AMD EPYC).", "RPBE single point of a molecule in the DFT code, with a search for lower electronic states, 2 runs (2 to 3 atoms): 6 to 9 s each on 8 vCPUs (AMD EPYC).", "HSE06-D3(BJ) single point of a molecule in the DFT code, with a search for lower electronic states, 2 runs (2 to 3 atoms): 10 to 13 s each on 8 vCPUs (AMD EPYC).", "ωB97M-V single point of a molecule in the DFT code, with a search for lower electronic states, 2 runs (2 to 3 atoms): 27 to 33 s each on 8 vCPUs (AMD EPYC).", "HSE06-D3(BJ) single point, with a search for lower electronic states (111 atoms): 13 s on one H100.", "rev-vdW-DF2 single points on 4 structures in the DFT code, with a search for lower electronic states (113 atoms): 105 s on 16 vCPUs (AMD EPYC).", "RPBE single points on 4 structures in the DFT code, with a search for lower electronic states (113 atoms): 65 s on 16 vCPUs (AMD EPYC).", "HSE06-D3(BJ) single points on 4 structures in the DFT code, with a search for lower electronic states (113 atoms): 101 s on one H200.", "ωB97M-V single points on 4 structures in the DFT code, with a search for lower electronic states (113 atoms): 84 s on one H100.", "r²SCAN+rVV10 force constants by finite differences in the DFT code, 6 runs (110 to 113 atoms): 311 to 1,068 s each on 16 vCPUs (AMD EPYC, AMD EPYC 9755).", "r²SCAN+rVV10 force constants by finite differences in the DFT code, 2 runs (2 to 3 atoms): 20 to 47 s each on 8 vCPUs (AMD EPYC)."]}